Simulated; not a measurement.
{"material": "amorphous SiO₂/largely crystalline HfO₂ with an oxide layer of 75% P and 25% Ti", "family": "dipole layers between amorphous silica and largely crystalline hafnia", "design": {"dopant": "P", "codopant": "Ti", "share": 25}, "added_cations_1e14_per_cm2": {"P": 5.44, "Ti": 1.81}, "method": "Learned potentials made this structure. NEP89 quenched the two films, and PET-MAD relaxed them, and then, with every mass set to 25 u, melted the middle of the stack at 5000 K, held it at 3200 K for 4.5 ps, cooled it to 1400 K in 9 ps and then to 100 K, and relaxed it. r²SCAN at 500 eV (PAW, Γ point, dipole correction) then relaxed it for up to 12 steps, towards 0.12 eV/Å. Atoms tagged 0 stayed where the potentials put them, and those tagged 2 moved as one body. The undoped stacks' and crystalline oxides' values were calculated beforehand in the DFT code, with the same PAW files. A threshold shift is the vacuum step of a blank, which is the same stack with a layer of HfO₂, less this stack's. Each film's order is measured by the strongest Bragg peak of its outermost 12 cations, which is 1 in a perfect crystal. With only that many atoms, even a glass has a sizeable peak by chance. They are mostly atoms that are held during the melt, so either film can be less ordered nearer the layer. A cell counts only if a chain of bonds to oxygen joins the silica to the hafnia. By our own rule, a bond is within 1.25 times the sum of two covalent radii, or 3.1 Å for Ag, Cd, Hg, Tl, Pb, Bi and Po. This test wasn't applied to the blank's cells, or to those of the check against measurements. In trials with P alone, no chain of bonds joined the silica to the hafnia in 3 of 16 cells. The shift of such a cell is that of two separate faces with the oxide between them, and not of a bonded gate stack.", "check_against_measurements": "This method missed its check: for six elements, differences between mean shifts were 0.32 V off, where 0.25 was allowed and predicting no change gives 0.44. That supports a large change's direction, and not its size. The other quantities are unchecked. No measured shift was compared for P. Measured with Ti alone, in other stacks: about +0.25 V for 1 nm of its oxide (Maeng et al., Applied Physics Letters 96, 082905, 2010).", "limits": "There is no silicon channel, gate metal or fixed charge, and the layer was put at the interface by hand. The potentials have no explicit long-range electrostatics. PET-MAD's energies favour large dipoles more than r²SCAN's do, so it probably exaggerates differences between layers. The slab's free faces can set its gap. The melt's height is fixed by an assumed volume for each oxide, which the added thickness mostly repeats.", "zero_of_the_shifts": "The blank only adds HfO₂ to HfO₂, which should shift nothing, yet its vacuum step lies 0.26 ± 0.05 V from that of the stack with no layer, for an unknown cause. So the zero of these shifts is unsure by about that much, and those from the blank were mostly more negative than the measured ones.", "threshold_shift_of_all_cells_V": {"mean": -0.419, "standard_error": 0.09, "cells": 112, "mean_from_the_stack_with_no_layer": -0.178}, "r2SCAN": {"vacuum_step_hafnia_less_silica_eV": -0.621, "slab_gap_eV": 2.032, "highest_filled_state_shares": {"O": 0.94, "Si": 0.0, "Hf": 0.05, "P": 0.0, "Ti": 0.0}, "lowest_empty_state_shares": {"O": 0.21, "Si": 0.01, "Hf": 0.0, "P": 0.01, "Ti": 0.77}, "threshold_shift_V": -0.95, "largest_force_left_eV_per_angstrom": 0.112, "dopants": {"P": {"effective_coordination_number": 3.89, "oxygen_bond_angstrom": 1.535, "share_of_its_oxygens_on_Si": 0.09, "share_of_its_oxygens_on_Hf": 0.5}, "Ti": {"effective_coordination_number": 4.13, "oxygen_bond_angstrom": 1.846, "share_of_its_oxygens_on_Si": 0.11, "share_of_its_oxygens_on_Hf": 0.22}}, "strongest_Bragg_peak_of_the_outermost": {"Hf": 1.0, "Si": 0.52}, "fewest_bonds_to_cut_to_part_the_films": 4, "Si_O_Si_bridges": 46, "oxygens_on_one_Si": 4, "O_O_bonds": 0}, "structure_from_the_learned_potentials": {"cell_angstrom": [10.5, 10.5, 30.0], "elements": "O Si Si O O Si Si O O Si O O O O O O Si Si O O O O O Si O O O O O Si O O Si Si Si O O O O O Si O Si O O Si O Si O O O O O O Si Si Si O Si O Si O O O O O Si Si Si O O O O O O O Hf O O Hf Hf O Hf O Hf O O Hf O O O Hf O O Hf O Hf O O Hf O O O O Hf O O O Hf Hf O O O Hf O Hf O Hf O O O Hf O Hf O Hf O O O Hf O O Hf O O Hf O Hf O O O Hf O O O P O O O O O O O P O O O Ti Ti P O O O P O O P O O P O", "tags": "011101101001001000001100111100000101100011010011010001100011010011011000122121121211212112122221111211222212211222212111211221121211122122112122111111111111111111111111111", "positions_angstrom": [[3.617, 1.126, 7.345], [0.291, 1.298, 11.536], [8.042, 0.995, 12.003], [8.078, 0.731, 10.371], [2.63, 7.328, 5.518], [6.481, 6.117, 12.295], [3.093, 1.824, 11.449], [6.095, 4.151, 5.756], [5.72, 6.736, 13.644], [1.507, 3.139, 6.141], [9.418, 0.23, 5.972], [1.328, 7.929, 9.677], [2.141, 4.634, 5.902], [0.182, 6.115, 5.964], [6.152, 2.97, 10.126], [10.441, 2.784, 5.809], [6.279, 2.517, 5.946], [1.749, 6.162, 6.294], [7.219, 9.412, 6.824], [8.988, 1.961, 7.895], [3.5, 0.38, 12.053], [9.446, 1.78, 12.317], [2.459, 2.173, 5.245], [8.832, 9.543, 6.925], [6.271, 4.532, 12.281], [4.048, 8.827, 10.429], [10.283, 7.922, 13.009], [2.364, 8.486, 12.421], [9.32, 8.074, 6.529], [2.61, 7.685, 8.614], [4.846, 8.746, 6.285], [6.202, 2.205, 7.545], [6.778, 5.261, 6.746], [9.43, 7.151, 11.865], [9.443, 6.507, 6.9], [0.031, 1.383, 9.932], [6.739, 1.898, 12.366], [1.699, 2.822, 7.736], [9.465, 6.393, 8.532], [7.808, 2.2, 5.494], [0.916, 9.091, 12.925], [5.764, 6.783, 10.998], [3.26, 8.761, 6.062], [10.371, 6.074, 11.033], [5.09, 1.649, 5.229], [9.194, 1.832, 6.27], [2.99, 1.633, 9.847], [3.637, 9.307, 11.905], [9.324, 9.931, 8.424], [8.027, 6.566, 12.436], [3.969, 6.852, 8.928], [2.619, 8.9, 7.54], [6.53, 4.688, 8.246], [0.514, 10.229, 11.856], [5.841, 3.073, 11.703], [3.077, 2.262, 8.372], [6.088, 8.315, 7.191], [6.265, 6.781, 6.701], [10.36, 7.132, 9.733], [1.593, 2.175, 11.956], [3.602, 1.123, 5.714], [4.239, 2.866, 11.906], [8.343, 5.433, 6.401], [1.749, 6.509, 7.902], [8.027, 10.167, 13.019], [9.276, 8.113, 10.542], [5.746, 3.326, 8.623], [9.192, 0.892, 9.15], [5.027, 7.644, 9.869], [5.972, 8.356, 8.824], [3.092, 10.142, 5.212], [4.138, 3.494, 8.472], [4.762, 1.788, 16.97], [0.237, 7.899, 22.765], [0.286, 9.65, 24.72], [8.66, 0.983, 19.335], [1.652, 9.648, 23.245], [4.095, 9.525, 21.005], [4.271, 9.828, 17.059], [6.901, 2.641, 23.263], [0.244, 8.03, 20.643], [5.49, 0.896, 22.775], [7.89, 2.864, 19.437], [3.802, 4.278, 19.142], [9.492, 4.392, 24.355], [3.835, 7.54, 19.07], [8.345, 9.646, 24.785], [10.335, 4.603, 20.661], [1.416, 2.426, 21.187], [8.012, 4.391, 22.977], [1.06, 7.457, 18.74], [6.901, 6.142, 23.263], [3.088, 9.646, 24.779], [8.346, 6.146, 24.785], [1.652, 2.647, 23.242], [6.699, 9.874, 21.038], [5.054, 7.803, 20.604], [6.496, 4.441, 19.123], [9.325, 6.471, 20.52], [6.904, 9.643, 23.259], [1.227, 9.743, 21.094], [4.072, 2.523, 20.911], [5.531, 2.642, 24.736], [5.485, 4.391, 22.777], [1.651, 6.148, 23.245], [2.767, 7.898, 22.961], [1.275, 4.319, 19.395], [8.015, 7.893, 22.972], [9.491, 7.894, 24.355], [5.203, 4.306, 20.685], [6.624, 6.064, 21.098], [5.486, 7.887, 22.776], [8.345, 2.641, 24.788], [9.493, 0.895, 24.354], [5.532, 6.14, 24.736], [2.615, 9.546, 15.706], [0.235, 4.397, 22.764], [5.03, 0.668, 20.805], [6.638, 7.917, 19.252], [1.67, 7.885, 16.271], [0.288, 2.647, 24.721], [2.542, 2.718, 19.554], [6.624, 2.611, 21.025], [4.234, 4.395, 24.357], [5.53, 9.644, 24.726], [2.728, 5.98, 19.458], [1.374, 6.255, 21.1], [2.769, 0.896, 22.959], [9.378, 2.786, 20.913], [4.234, 7.894, 24.357], [4.079, 5.998, 21.043], [9.306, 9.441, 20.534], [10.334, 0.906, 20.708], [2.765, 4.4, 22.961], [0.287, 6.146, 24.721], [7.757, 9.657, 19.245], [0.24, 0.901, 22.763], [4.235, 0.894, 24.356], [7.506, 2.406, 17.377], [3.562, 0.887, 18.97], [8.018, 0.894, 22.968], [7.666, 6.099, 19.315], [3.088, 2.647, 24.772], [3.088, 6.149, 24.776], [3.966, 3.473, 15.233], [5.208, 8.132, 14.074], [7.696, 1.198, 15.062], [7.768, 6.474, 17.132], [5.881, 0.386, 18.768], [2.066, 5.71, 17.371], [9.053, 8.321, 18.139], [3.084, 1.045, 15.25], [1.38, 10.274, 17.104], [3.541, 2.315, 15.994], [4.994, 8.936, 12.765], [7.889, 10.366, 16.967], [6.292, 8.89, 14.849], [7.874, 9.799, 14.824], [0.856, 1.388, 17.219], [8.159, 1.346, 16.542], [9.686, 1.629, 16.453], [3.949, 8.107, 14.869], [1.179, 9.748, 14.345], [8.882, 7.456, 16.886], [0.782, 1.524, 18.98], [10.199, 6.546, 16.802], [1.178, 6.902, 17.281], [9.012, 4.486, 19.07], [2.369, 2.558, 17.069], [4.604, 0.52, 17.898], [8.819, 8.29, 15.587]]}, "structure_after_r2SCAN": {"cell_angstrom": [10.5, 10.5, 30.0], "elements": "O Si Si O O Si Si O O Si O O O O O O Si Si O O O O O Si O O O O O Si O O Si Si Si O O O O O Si O Si O O Si O Si O O O O O O Si Si Si O Si O Si O O O O O Si Si Si O O O O O O O Hf O O Hf Hf O Hf O Hf O O Hf O O O Hf O O Hf O Hf O O Hf O O O O Hf O O O Hf Hf O O O Hf O Hf O Hf O O O Hf O Hf O Hf O O O Hf O O Hf O O Hf O Hf O O O Hf O O O P O O O O O O O P O O O Ti Ti P O O O P O O P O O P O", "tags": "011101101001001000001100111100000101100011010011010001100011010011011000122121121211212112122221111211222212211222212111211221121211122122112122111111111111111111111111111", "positions_angstrom": [[3.617, 1.126, 7.345], [0.284, 1.337, 11.53], [8.048, 1.07, 12.02], [8.081, 0.757, 10.388], [2.63, 7.328, 5.518], [6.444, 6.182, 12.333], [3.082, 1.848, 11.445], [6.095, 4.151, 5.756], [5.702, 6.83, 13.683], [1.507, 3.139, 6.141], [9.418, 0.23, 5.972], [1.316, 7.928, 9.664], [2.141, 4.634, 5.902], [0.182, 6.115, 5.964], [6.145, 3.012, 10.135], [10.441, 2.784, 5.809], [6.279, 2.517, 5.946], [1.749, 6.162, 6.294], [7.219, 9.412, 6.824], [8.988, 1.961, 7.895], [3.46, 0.398, 12.045], [9.45, 1.863, 12.295], [2.459, 2.173, 5.245], [8.832, 9.543, 6.925], [6.217, 4.597, 12.301], [4.019, 8.857, 10.392], [10.254, 7.97, 13.013], [2.324, 8.489, 12.353], [9.32, 8.074, 6.529], [2.61, 7.685, 8.614], [4.846, 8.746, 6.285], [6.202, 2.205, 7.545], [6.778, 5.261, 6.746], [9.409, 7.185, 11.875], [9.443, 6.507, 6.9], [0.036, 1.381, 9.921], [6.747, 1.976, 12.37], [1.699, 2.822, 7.736], [9.465, 6.393, 8.532], [7.808, 2.2, 5.494], [0.91, 9.117, 12.918], [5.729, 6.832, 11.026], [3.26, 8.761, 6.062], [10.352, 6.1, 11.054], [5.09, 1.649, 5.229], [9.194, 1.832, 6.27], [2.992, 1.638, 9.844], [3.597, 9.328, 11.874], [9.324, 9.931, 8.424], [7.997, 6.61, 12.436], [3.969, 6.852, 8.928], [2.619, 8.9, 7.54], [6.53, 4.688, 8.246], [0.479, 10.273, 11.877], [5.825, 3.129, 11.712], [3.077, 2.262, 8.372], [6.088, 8.315, 7.191], [6.265, 6.781, 6.701], [10.348, 7.136, 9.742], [1.585, 2.219, 11.936], [3.602, 1.123, 5.714], [4.229, 2.884, 11.905], [8.343, 5.433, 6.401], [1.749, 6.509, 7.902], [8.025, 10.286, 13.085], [9.266, 8.132, 10.536], [5.746, 3.326, 8.623], [9.19, 0.894, 9.157], [5.011, 7.667, 9.871], [5.972, 8.356, 8.824], [3.092, 10.142, 5.212], [4.138, 3.494, 8.472], [4.685, 1.961, 17.07], [0.093, 8.013, 22.88], [0.142, 9.765, 24.834], [8.58, 1.099, 19.401], [1.508, 9.763, 23.359], [3.99, 9.645, 21.091], [4.226, 9.991, 17.145], [6.756, 2.756, 23.378], [0.111, 8.149, 20.768], [5.345, 1.011, 22.889], [7.772, 2.962, 19.538], [3.685, 4.394, 19.267], [9.348, 4.507, 24.47], [3.771, 7.632, 19.165], [8.2, 9.76, 24.9], [10.219, 4.707, 20.765], [1.273, 2.548, 21.29], [7.868, 4.506, 23.091], [0.98, 7.603, 18.872], [6.756, 6.257, 23.378], [2.943, 9.761, 24.894], [8.202, 6.26, 24.9], [1.507, 2.762, 23.357], [6.577, 9.997, 21.139], [4.963, 7.922, 20.707], [6.378, 4.551, 19.232], [9.201, 6.591, 20.591], [6.76, 9.758, 23.373], [1.094, 9.858, 21.203], [3.933, 2.645, 21.046], [5.386, 2.756, 24.85], [5.341, 4.506, 22.891], [1.506, 6.263, 23.359], [2.622, 8.013, 23.075], [1.161, 4.427, 19.505], [7.871, 8.008, 23.086], [9.346, 8.009, 24.469], [5.082, 4.422, 20.799], [6.497, 6.184, 21.197], [5.342, 8.002, 22.891], [8.201, 2.756, 24.903], [9.349, 1.01, 24.468], [5.387, 6.255, 24.85], [2.601, 9.706, 15.765], [0.091, 4.512, 22.878], [4.912, 0.795, 20.915], [6.571, 8.036, 19.355], [1.724, 8.071, 16.46], [0.144, 2.762, 24.835], [2.429, 2.832, 19.678], [6.491, 2.712, 21.122], [4.09, 4.51, 24.472], [5.386, 9.759, 24.841], [2.625, 6.101, 19.59], [1.237, 6.367, 21.214], [2.625, 1.011, 23.073], [9.244, 2.892, 21.008], [4.09, 8.009, 24.472], [3.953, 6.123, 21.171], [9.172, 9.56, 20.663], [10.222, 1.018, 20.811], [2.621, 4.515, 23.076], [0.142, 6.26, 24.836], [7.655, 9.789, 19.365], [0.096, 1.016, 22.878], [4.091, 1.009, 24.47], [7.389, 2.56, 17.437], [3.487, 1.032, 19.055], [7.873, 1.009, 23.083], [7.55, 6.198, 19.408], [2.944, 2.762, 24.886], [2.944, 6.263, 24.891], [3.9, 3.648, 15.327], [5.165, 8.234, 14.08], [7.605, 1.391, 15.089], [7.75, 6.664, 17.248], [5.817, 0.559, 18.854], [1.965, 5.843, 17.493], [9.016, 8.572, 18.199], [3.077, 1.201, 15.303], [1.269, 10.496, 17.044], [3.478, 2.476, 16.068], [4.958, 8.97, 12.731], [7.784, 10.54, 16.966], [6.231, 9.027, 14.84], [7.801, 9.967, 14.9], [0.744, 1.594, 17.296], [8.052, 1.532, 16.576], [9.574, 1.824, 16.51], [3.895, 8.228, 14.858], [1.247, 9.767, 14.325], [8.842, 7.666, 16.982], [0.701, 1.612, 19.072], [10.172, 6.792, 16.855], [1.139, 7.078, 17.41], [8.896, 4.584, 19.174], [2.293, 2.7, 17.132], [4.538, 0.689, 17.987], [8.738, 8.467, 15.656]]}, "notes_on_the_results": {"note": "This is one small cell. Its step scatters from cell to cell by 0.6 to 1.2 V, depending on the layer, so only the mean of many is a prediction. A state's shares are as the DFT code divides it among the atoms, and another division would give other shares. In 32 of the 112 cells in the mean, cutting 3 bonds or fewer would part the two films. The other 80 have a mean shift of −0.44 ± 0.11 V."}, "run_times": ["melt and quench of 2 cells with the learned potential PET-MAD, 64 runs (171 atoms): 2,286 to 6,537 s each on 4 vCPUs (AMD EPYC, Intel Xeon).", "r²SCAN relaxation, 127 runs (171 atoms): 95 to 1,172 s each on 16 vCPUs (AMD EPYC, Intel Xeon).", "HSE06 single point, 3 runs (171 atoms): 509 to 821 s each on 16 vCPUs (AMD EPYC, Intel Xeon)."]}